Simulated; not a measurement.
{"formula": "ZrTaC2", "space_group": "R-3m", "property": "Bader charges", "method": {"name": "r²SCAN, with Bader's analysis of the density", "program": "our DFT code", "known_error": "In our tests on over 100 crystals, our DFT code's and VASP's mean charges of an element differed by 0.01 e in the median, and by about 0.3 e at most, in perchlorates, where our DFT code's match a calculation with all the electrons."}, "notes": ["A Bader charge is not an oxidation state: in a salt it's usually smaller, and in an alloy it also counts how the atoms share the space.", "Our own script averages the atoms' charges, and gives any maximum of the density on a bond between two like atoms of a non-metal or metalloid to those atoms.", "Electrons between the atoms, as in an electride, count as an atom's unless the density has a maximum there.", "The values leave out spin–orbit coupling."], "structure": {"cell": {"a": 3.23, "c": 15.917}, "sites": [["Zr", "3a", 0, 0, 0], ["Ta", "3b", 0, 0, 0.5], ["C", "6c", 0, 0, 0.2452]], "relaxed_in": "r²SCAN", "starting_structure": "a calculated one from the Materials Project"}, "values": {"mean_charges_e": {"Zr": 1.96, "Ta": 2.04, "C": -2.0}, "mean_basin_volumes_Å3": {"Zr": 11.2, "Ta": 11.1, "C": 12.9}}, "ground_state": {"method": "r²SCAN", "program": "our DFT code", "energy_above_hull_meV_per_atom": 0, "magnetic_order": "none"}, "run_times": {"this_property": ["Our DFT code, r²SCAN single point with Bader charges (4 atoms, 5,324 k-points): 13 s on 4 vCPUs (AMD EPYC)."]}}